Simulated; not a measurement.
{"formula": "NiRhSn4", "space_group": "P4/mmm", "property": "plasma frequency and Fermi velocity", "method": {"name": "r²SCAN", "program": "The DFT code and BoltzTraP2 26.3.1", "known_error": "In our tests on 28 metals, its plasma frequencies missed the measured ones by 13% in the median and were mostly too high, most of all in the magnets Fe and FeSn, at 1.7 and 2.6 times the measured."}, "notes": ["BoltzTraP2 interpolated the bands from 990 irreducible k-points. The sums over the Fermi surface are at 300 K, without spin–orbit coupling. The plasma frequency is Drude's, unscreened. All electrons are taken to have one mean free path λ, which isn't calculated. Correlations that make electrons heavier are left out."], "structure": {"cell": {"a": 4.445, "c": 6.259}, "sites": [["Ni", "1a", 0, 0, 0], ["Rh", "1d", 0.5, 0.5, 0.5], ["Sn", "4i", 0, 0.5, 0.2446]], "relaxed_in": "r²SCAN", "starting_structure": "a calculated one from the Alexandria database"}, "values": {"plasma_frequency_eV": 5.27, "rms_fermi_velocity_1e5_m_per_s": 7.63, "resistivity_times_mean_free_path_1e-16_ohm_m2": 15.3, "lowest_plasma_frequency_eV": 4.62, "highest_plasma_frequency_eV": 5.56, "resistivity_times_mean_free_path_along_best_axis_1e-16_ohm_m2": 13.8, "resistivity_times_mean_free_path_along_worst_axis_1e-16_ohm_m2": 19.6}, "ground_state": {"method": "r²SCAN", "program": "dft", "energy_above_hull_meV_per_atom": 0, "magnetic_order": "none"}, "notes_on_the_results": {"notes": ["The plasma frequency is 5.56 eV in the ab plane and 4.62 along c, with a root mean square of 5.27. On their own k-mesh, these sums have 0.38 states per eV and atom at the Fermi level.", "The resistivity times λ is 13.8 × 10⁻¹⁶ Ω m² in the ab plane and 19.6 along c, with a harmonic mean of 15.3."]}, "run_times": {"this_property": ["r²SCAN single point with band energies, 7 runs (6 atoms, 392 k-points): from 8 s (bands at 72 k-points) to 37 s (bands at 990 k-points) on 4 vCPUs, summing to 2.1 min.", "BoltzTraP2, band interpolation and Boltzmann transport, 4 runs (6 atoms, 5 bands): from 11 s (72 irreducible k-points) to 13 s (990 irreducible k-points) on 4 vCPUs (Intel Xeon), summing to 47 s.", "Together these used 11 vCPU-minutes."]}}